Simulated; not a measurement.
{"formula": "KSrMoCl6", "space_group": "P-31c", "property": "orbital make-up of the electronic states", "method": {"name": "r²SCAN+U+rVV10 (U = 2.7 eV on Mo), with Löwdin's projections of the states", "program": "our DFT code", "known_error": "In our tests on eleven compounds of Cr to Ni, VASP's U, which acts on other orbitals than our DFT code's, gave the d states 1 to 9 points more of the valence edge, in one made the lowest empty state another band's, and moved the d states' centre up by up to 0.4 eV and the anion's p down by up to 0.6 in the five where those were compared, while another choice of orbitals often changes a share by 10 to 60% of itself."}, "notes": ["Our DFT code projects the states on free atoms' orbitals, made orthogonal by Löwdin's method, and our own script averages over energy, so counts and shares are approximate.", "A shell's centre is the mean energy of the middle 80% of its filled states, over all its element's atoms, and its marks are the means around their 10% and 90% points. Its count includes its share of the bonds, so a formally empty shell has one too.", "Energies are from the valence-band top, and states are counted down to −17 eV. A shell may have gaps between its marks, so its centre is a mean and needn't be a level. Weight in a distant band can pull a mark far out, and the centre too.", "The U lowers the filled states of the shell that it acts on and raises the empty ones, so these figures depend on its size.", "The shares of the highest filled and the lowest empty state are means over any states that are degenerate with them. Those within 0.3 eV can differ, since a flatter band nearby can outweigh that state.", "The rest of the states lies in shells that aren't named, such as most elements' outer s, or in no orbital, as between the atoms. Most metals' empty p shells aren't projected on, so their neighbours' counts and shares take in part of that weight.", "The empty d shell of Sr is projected on for the shares, and not for the counts.", "The d shell of Sr is wide enough to take in part of the neighbours' states, so its weight in the filled states can be too high.", "The remaining notes are on the crystal's structure and ground state.", "r²SCAN+U+rVV10 can choose the wrong magnetic order, or give one to a crystal that really has none."], "caution": "The crystal's structure or ground state is in some doubt; see the notes after the results.", "values": {"filled_shells": {"K 3p": {"electrons_per_atom": 6.0, "centre_eV": -11.79, "lower_mark_eV": -11.8, "upper_mark_eV": -11.8}, "Mo 4d": {"electrons_per_atom": 4.5, "centre_eV": -2.43, "lower_mark_eV": null, "upper_mark_eV": -0.1}, "Cl 3p": {"electrons_per_atom": 5.6, "centre_eV": -2.05, "lower_mark_eV": -3.4, "upper_mark_eV": -1.0}}, "shares_within_0.3_eV_of_the_valence_band_top_percent": {"Cl 3p": 50, "Mo 4d": 47, "Sr 4d": 1, "the rest": 2}, "shares_within_0.3_eV_of_the_conduction_band_bottom_percent": {"Mo 4d": 61, "Cl 3p": 28, "Sr 4d": 2, "the rest": 10}, "shares_of_the_highest_filled_state_percent": {"Cl 3p": 54, "Mo 4d": 44, "Sr 4d": 1, "the rest": 1}, "shares_of_the_lowest_empty_state_percent": {"Mo 4d": 61, "Cl 3p": 25, "Sr 4d": 2, "the rest": 12}, "other_spins_edge_below_the_valence_band_top_eV": 0.95, "other_spins_edge_above_the_conduction_band_bottom_eV": 0.4, "top_and_bottom_have_opposite_spins": false}, "structure": {"cell": {"a": 7.066, "c": 12.436}, "sites": [["K", "2b", 0, 0, 0], ["Sr", "2c", "1/3", "2/3", 0.25], ["Mo", "2d", "2/3", "1/3", 0.25], ["Cl", "12i", 0.0435, 0.3858, 0.6339]], "relaxed_in": "r²SCAN+U+rVV10 (U = 2.7 eV on Mo)", "starting_structure": "a calculated one from the Alexandria database"}, "ground_state": {"method": "r²SCAN+U+rVV10", "program": "our DFT code", "energy_above_hull_meV_per_atom": 42, "magnetic_order": "ferromagnetic", "kind_of_order_is_decided_in_this_method": false}, "notes_on_the_results": {"notes": ["Part of Mo 4d lies far down, among the s bands, which pull its lower mark down to −5.7 eV, so that isn't given as a value.", "The highest energy at which K 3p holds most of the states is −11.77 eV, and the next band begins 7.80 eV above that.", "The remaining notes are on the crystal's structure and ground state.", "The magnetic order is undecided, since the lowest states are too close to rank with confidence. The spins lie 7.1 Å or more apart and hardly couple, so they would be paramagnetic at all but the lowest temperatures.", "The gap depends on the order: in r²SCAN+U+rVV10 and on the same k-points, another state, with opposed spins and no net moment, has a gap that is 0.08 eV wider.", "The gap in r²SCAN+U+rVV10 may be too narrow, but a U on Mo or W can also open a gap in a crystal that is really a metal."]}, "run_times": {"this_property": ["Our DFT code, r²SCAN+U+rVV10 single point with density of states, 2 runs (18 atoms, 48 k-points, 405-point k-mesh for the density of states, spin-polarised): 85 to 90 s each on 16 vCPUs (Intel Xeon).", "Of these, the runs added for the analysis of the shells (methods run: r²SCAN+U+rVV10) used 24 vCPU-minutes.", "Of these, the runs added for the analysis of the band edges (methods run: r²SCAN+U+rVV10) used 23 vCPU-minutes.", "A calculation may also rest on runs that weren't added for it."]}}